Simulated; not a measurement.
{"property": "adsorption energy", "adsorbate": "CF", "adsorbate_name": "carbon monofluoride", "adsorbate_formula": "CF", "surface": "bare RuAl(110)", "series": ["Adsorption of CFx on bare RuAl(110), changing the number of F", "Adsorption of CF on bare silicides and aluminides, changing the compound"], "definition": "The energy of the slab with one adsorbate, less those of the relaxed clean slab and the free adsorbate, so that a negative one means binding. It has no zero-point, thermal or spin–orbit term.", "method": "Plane-wave PAW DFT, with a dipole correction and Gaussian smearing of 0.2 eV, extrapolated to none. r²SCAN+rVV10 relaxed the slabs at a cutoff of 570 eV with a shifted 2×2 mesh, and their energies are single points with a Γ-centred 3×3 mesh. rev-vdW-DF2, vdW-DF2 and RPBE each relaxed the lowest structure and its references again, with no search of its own (so a looser form may be lower in it) and with the slab scaled to its own lattice, at 510 eV (570 for vdW-DF2). The free adsorbate is in a box, at Γ with 0.01 eV of smearing. The DFT code's cutoffs are the middle of a smooth edge, and its single points have its search for lower electronic states. The slab's runs have no spin, though r²SCAN+rVV10 would lower the clean one's free energy at this smearing by 0.04 eV by making it magnetic, which is probably an artefact.", "slab": "The slab was cut from the bulk crystal, with 4 atomic layers. The lowest 2 are held at the bulk's places. Its cell has 32 Ru and 32 Al, and one adsorbate on one side, which is 1.00 per nm².", "search": "The learned potential PET-MAD with D3 and another learned potential proposed poses from 208 starts and 24 further moves. DFT took a few steps in 10 trials, and went on to relax 3. The search was for the whole molecule, and didn't look for its reactions, whose products may lie much lower. Starts were put in contact, so a barrier may lie between the gas and a structure here.", "known_errors": "Against 21 measured energies of atoms, CH₃, CO and NO on late transition metals, most at a higher coverage than ours, r²SCAN+rVV10 failed our check. It missed them by 0.55 eV on average (23% of their mean), always binding too strongly, and changes between like cases by 0.14 eV (38%). The other methods' errors in the energies were 20% in rev-vdW-DF2, 8% in vdW-DF2 and 8% in RPBE. For CO and NO alone r²SCAN+rVV10's error was 51%, and it put CO on another site on 4 of 5 metals where it is measured on top. None of those adsorbates had F. Against the RPA on its own structures, on Cu, Ru, Mo and TiN, r²SCAN+rVV10 bound molecules more strongly by 0.42 eV on average (44%, in 38 cases), and atoms and radicals by 0.45 eV (12%, in 17). rev-vdW-DF2 did so by 21% and 13%. In 70 random cases, two searches that were at least as thorough as this one differed by over 0.05 eV in five (by up to 1.2 eV, or about 50%), and in a sixth only one of them found a minimum with the molecule whole. So a lower structure is missed in a few per cent or more. In 25 cases, 1.3 to 2 times the area moved the energy by 0.02 eV on average (1%), and 0.19 at most. On ten metallic faces two more held layers moved CO's and O's energies by 0.06 eV on average (2%), and by 0.13 at most.", "adsorption_energy_eV": {"r²SCAN+rVV10": -5.39, "rev-vdW-DF2": -5.23, "vdW-DF2": -4.28, "RPBE": -4.72}, "agreement": "The 4 functionals agree on the sign. They span 1.11 eV, or 21% of r²SCAN+rVV10's value.", "lower_product_from_another_start": {"about": "So in r²SCAN+rVV10 the whole adsorbate is at best metastable. The barrier to this wasn't calculated and may be high, and other products may lie lower.", "binding": "It is split into C (bonded to the surface's Al and Ru) and F (bonded to the surface's Al and Ru). Within the adsorbate 1 C–F bond opened.", "energy_from_the_same_zero_eV": {"r²SCAN+rVV10": -6.4, "rev-vdW-DF2": -6.11, "vdW-DF2": -5.54, "RPBE": -5.52}}, "in_r²SCAN+rVV10": {"geometry": {"about": "A bond here is a distance within 0.4 Å of the sum of two covalent radii, or 0.3 Å with H.", "binding": "Its C is bonded to 2 Ru of the surface.", "bonds_to_the_surface": {"adsorbate C to surface Ru": {"ang": [1.92, 1.92], "bond_index_ICOBI": [0.89, 0.89]}}, "height_of_its_lowest_C_over_the_outermost_Al_and_Ru_ang": 1.27, "its_most_changed_bonds_free_and_adsorbed_ang": {"C–F": [[1.275, 1.327]]}, "largest_move_in_the_slab_but_for_H_ang": {"Ru": 0.09}, "shortest_distance_to_its_periodic_images_ang": 10.31}, "parts_of_the_energy_eV": {"straining_the_slab": 0.15, "straining_the_adsorbate": 0.05, "joining_the_two_in_those_shapes": -5.59}, "rVV10's_term_within_the_whole_eV": -0.16, "bader_charges_e": {"net_on_the_adsorbate's_atoms": -0.69, "at_its_closest_bonds_before_and_after": {"adsorbate C": [0.68, -0.03], "surface Ru": [-1.84, -1.31]}}, "dipole_of_the_free_adsorbate_debye": 0.84, "work_function_clean_and_covered_eV": [4.82, 4.93], "d_band_centre_of_the_clean_site_from_the_fermi_level_eV": {"Ru": -0.92}, "moments_muB": {"free_adsorbate": 1.0, "clean_slab": 0.0, "slab_with_the_adsorbate": 0.0, "of_which_on_the_adsorbate_by_hirshfeld": 0.0}, "vibrations": {"about": "Harmonic and unscaled. The slab is fixed. Modes against the surface are rough, and those under 100 cm⁻¹ aren't listed.", "free_per_cm": [1294], "adsorbed_per_cm": [1135, 587, 386, 289, 174], "change_of_zero_point_energy_on_adsorption_eV": 0.08}, "other_relaxed_structures": [{"binding": "Its C is bonded to 2 Al and 2 Ru of the surface.", "closest_bonds": ["adsorbate C to surface Ru, 2.07 Å", "adsorbate C to surface Ru, 2.07 Å"], "energy_from_the_same_zero_eV": -4.58}], "structure": {"about": "In Å, from the slab's nearest atom, with z along the outward normal.", "cell_ang": [[11.907, 0.0, 0.0], [-5.954, 8.42, 0.0], [0.0, 0.0, 23.0]], "adsorbate": ["C 1.50 0.01 1.20", "F 1.50 0.01 2.53"], "nearest_atoms_of_the_slab": ["Ru 0.00 0.00 0.00", "Ru 3.00 0.00 0.00", "Al 1.50 2.15 -0.09", "Al 1.51 -2.15 -0.09", "Al 1.50 0.00 -2.17", "Al -1.47 2.14 -0.08", "Al 4.47 -2.14 -0.08", "Al 4.47 2.14 -0.08", "Al -1.47 -2.14 -0.08", "Ru 0.02 2.10 -2.17"]}}, "as_the_other_functionals_relaxed_it": {"rev-vdW-DF2": {"lattice_longer_by_percent": 0.5, "bond_from_its_C_to_Ru_ang": 1.93}, "vdW-DF2": {"lattice_longer_by_percent": 2.7, "bond_from_its_C_to_Ru_ang": 1.96}, "RPBE": {"lattice_longer_by_percent": 1.5, "bond_from_its_C_to_Ru_ang": 1.94}}, "orbital_levels_from_the_vacuum_eV": {"about": "An empty level within 1.2 eV of the vacuum is left out.", "r²SCAN+rVV10": {"free_adsorbate": {"highest_filled": -5.08, "lowest_empty": -3.77}}}, "runs_below": "They are those on the slab with its adsorbate, and any that ran out of memory. The references' had like inputs, and are left out with their warnings. The first steps were stopped after six on purpose, which the DFT code can call a failure.", "run_times": ["relaxations with a learned potential, and not DFT (66 atoms): 15 s on one shared H100.", "search for poses with the learned potential PET-MAD-S 1.6.0 and D3 (66 atoms): 394 s on 16 vCPUs (Intel Xeon).", "r²SCAN+rVV10 first steps from several poses in the DFT code, 3 runs (66 atoms): 229 to 850 s each on 8 vCPUs (AMD EPYC, Intel Xeon).", "r²SCAN+rVV10 relaxation, 2 runs (66 atoms): 157 to 248 s each on 8 vCPUs (AMD EPYC, Intel Xeon).", "r²SCAN+rVV10 forces at displaced structures, for vibrations, in the DFT code (66 atoms): 628 s on 8 vCPUs (Intel Xeon).", "r²SCAN+rVV10 single point, 3 runs (66 atoms): 175 to 311 s each on 8 vCPUs (AMD EPYC, Intel Xeon).", "rev-vdW-DF2 relaxation, 2 runs (66 atoms): 61 to 112 s each on 8 vCPUs (AMD EPYC).", "rev-vdW-DF2 single point, 2 runs (66 atoms): 45 to 150 s each on 8 vCPUs (AMD EPYC, Intel Xeon).", "vdW-DF2 relaxation, 2 runs (66 atoms): 101 to 140 s each on 8 vCPUs (AMD EPYC).", "vdW-DF2 single point, 2 runs (66 atoms): 85 to 125 s each on 8 vCPUs (Intel Xeon).", "RPBE relaxation, 2 runs (66 atoms): 39 to 51 s each on 8 vCPUs (AMD EPYC).", "RPBE single point, 2 runs (66 atoms): 75 to 99 s each on 8 vCPUs (Intel Xeon)."]}